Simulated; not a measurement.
{"formula": "GdRh2In", "space_group": "P4/mmm", "property": "relaxed structure and formation energy", "method": {"name": "r²SCAN", "program": "dft", "known_error": "On alloys and other crystals with few anions or none in our tests, it missed measured formation enthalpies by 0.05 eV per atom and volumes by 1.5% on average. Its competing phases and elements may have used any of our builds. Put on one zero, their energies agreed within 0.13 meV per atom in nine of ten, but about one magnetic run in fifty ended in another state."}, "notes": ["A learned potential took the relaxation's first steps, and DFT finished it. No distortion of lower symmetry was looked for, except any that an order of spins or orbitals brings, so the crystal may be unstable against one.", "The hull is built from a list of measured and predicted phases of these elements, in the same method. Most of those were relaxed by a learned potential and then loosely by DFT, which in a few left the potential's cell as it was.", "In our tests the cohesive energies of 22 transition metals missed by 0.4 eV per atom on average, and a compound carries its elements' errors in proportion.", "The states at the Fermi level are averaged over about 0.1 eV.", "The formation energy is relative to ferromagnetic hcp Gd, fcc Rh and tetragonal In.", "r²SCAN can choose the wrong magnetic order in a metal."], "caution": "Some of these results are doubtful; see the notes after them.", "values": {"formation_energy_eV_per_atom": -0.761, "energy_above_hull_meV_per_atom": 0, "cohesive_energy_eV_per_atom": 5.09, "band_gap_eV": 0.0, "states_at_fermi_level_per_eV_per_atom": 0.18, "unenhanced_sommerfeld_coefficient_mJ_per_K2_per_mol_of_atoms": 0.42, "density_g_per_cm3": 10.95, "volume_Å3_per_atom": 18.13, "magnetic_order": "ferromagnetic", "kind_of_order_is_decided_in_this_method": false, "net_moment_μB_per_formula_unit": 7.03, "dimensions_of_bonding": 3, "is_polar": false, "nearest_neighbours_Å": {"Gd–Rh": 2.87, "Rh–In": 2.87}, "neighbours": {"Gd": "8 Rh at 2.87 Å, 4 In at 3.19 Å and 2 Gd at 3.55 Å", "Rh": "4 Gd at 2.87 Å, 4 In at 2.87 Å and 4 Rh at 3.19 Å", "In": "8 Rh at 2.87 Å and 4 Gd at 3.19 Å"}, "shortest_distances_of_other_pairs_Å": {"In–In": 3.55}, "lowest_mixture_of_other_formulas": [{"formula": "GdRh2", "space_group": "Fd-3m", "share_of_atoms": 0.375, "formation_energy_eV_per_atom": -0.736, "structure_is_from": "the Materials Project"}, {"formula": "GdRhIn", "space_group": "Pnma", "share_of_atoms": 0.375, "formation_energy_eV_per_atom": -0.802, "structure_is_by_analogy": true}, {"formula": "RhIn", "space_group": "Pm-3m", "share_of_atoms": 0.25, "formation_energy_eV_per_atom": -0.515, "structure_is_from": "the Materials Project"}], "energy_above_that_mixture_meV_per_atom": -55}, "structure": {"cell": {"a": 4.517, "c": 3.553}, "sites": [["Gd", "1a", 0, 0, 0], ["Rh", "2e", 0, 0.5, 0.5], ["In", "1c", 0.5, 0.5, 0]], "relaxed_in": "r²SCAN", "before_relaxation": {"source": "a calculated one from the Open Quantum Materials Database", "space_group": "P4/mmm", "cell": {"a": 4.542, "c": 3.579}, "sites": [["Gd", "1a", 0, 0, 0], ["Rh", "2e", 0, 0.5, 0.5], ["In", "1c", 0.5, 0.5, 0]]}}, "notes_on_the_results": {"notes": ["The GdRhIn in the mixture lies 9 meV per atom below a measured form, which is in space group P-62m (COD 1523608).", "Another structure of this formula, one built by analogy with a form of TbRh₂In, in space group Fm-3m, lies 12 meV per atom above the crystal.", "The relaxed crystal is itself among the listed phases, one from OQMD.", "The magnetic order is undecided, since the lowest states are too close to rank with confidence.", "Its electrons could fill whole bands, but these overlap the next by at least 1.25 eV."]}, "run_times": {"relaxation_and_ground_state": ["The learned potential PET-OMat, first guess at the structure, which DFT may not use (4 atoms): 11 s on 4 vCPUs (AMD EPYC).", "r²SCAN single point, 10 runs (spin-polarised): from 7 s (4 atoms, 175 k-points) to 54 s (16 atoms, 128 k-points, light settings) on 4 vCPUs (Intel Xeon), summing to 4.0 min.", "r²SCAN single point, 3 runs (spin-polarised): from 20 s (16 atoms, 128 k-points, light settings) to 59 s (16 atoms, 768 k-points) on 16 vCPUs (Intel Xeon), summing to 1.9 min.", "r²SCAN relaxation (4 atoms, 504 k-points, spin-polarised, 5 steps): 16 s on 4 vCPUs (Intel Xeon).", "r²SCAN relaxation, 2 runs (4 atoms, spin-polarised, 4 steps): 22 s (3,072 k-points) and 25 s (2,880 k-points) on 16 vCPUs (Intel Xeon).", "r²SCAN single point with band energies (4 atoms, 3,072 k-points, bands at 283 k-points, spin-polarised): 15 s on 16 vCPUs (Intel Xeon).", "Together these used 64 vCPU-minutes."]}}